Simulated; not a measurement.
{"formula": "CoMn2O6", "space_group": "C2/m", "property": "band gap", "method": {"name": "HSE06, without phonons or spin–orbit coupling", "program": "dft", "known_error": "In our tests on 44 magnetic insulators of 3d metals, HSE06 missed the measured gap, mostly an edge of absorption, by 0.7 eV on average, and was usually too wide."}, "notes": ["The least direct gap is taken within one spin.", "HSE06's band edges were sought on its k-mesh, at points where the ground state's bands lie at or near their edges, and where its own levels pointed to a narrower gap. So a place that symmetry doesn't fix is usually taken from those bands, and is only rough.", "Excitations within a partly filled d shell can absorb light far below this gap.", "Coordinates of k are in the reciprocal axes of the conventional cell.", "The remaining notes are on the crystal's structure and ground state.", "r²SCAN+U+rVV10 can choose the wrong magnetic order, or give one to a crystal that really has none."], "caution": "The crystal's structure or ground state is in some doubt; see the notes after the results.", "structure": {"cell": {"a": 12.002, "b": 2.852, "c": 5.5, "beta": 100.34}, "sites": [["Co", "2a", 0, 0, 0], ["Mn", "4i", 0.3341, 0, 0.6689], ["O", "4i", 0.1577, 0, 0.1003], ["O", "4i", 0.1737, 0, 0.5622], ["O", "4i", 0.4931, 0, 0.774]], "relaxed_in": "r²SCAN+U+rVV10 (U = 2.3 eV on Co and 1.7 eV on Mn)", "starting_structure": "a calculated one from the Alexandria database"}, "values": {"band_gap_eV": 2.55, "gap_type": "between opposite spins", "valence_top_at": "zone-boundary point k = (1, 0, 0)", "conduction_bottom_at": "zone-boundary point k = (0.5, 0.5, 0)", "least_direct_gap_eV": 2.92, "least_direct_gap_at": "near k = (0.03, 0.25, −0.45)", "sizes_of_the_largest_moments_within_atomic_spheres_μB": {"Mn": 2.68, "Co": 1.11}}, "ground_state": {"method": "r²SCAN+U+rVV10", "program": "dft", "energy_above_hull_meV_per_atom": 120, "band_gap_eV": 1.48, "magnetic_order": "ferromagnetic", "kind_of_order_is_decided_in_this_method": false}, "notes_on_the_results": {"notes": ["The valence top is in the majority spin, and the conduction bottom in the other.", "The remaining notes are on the crystal's structure and ground state.", "The magnetic order is undecided, since the lowest states are too close to rank with confidence.", "The gap depends on the order: in r²SCAN+U+rVV10 and on the same k-points, another state, with opposed spins and no net moment, has a gap that is 0.30 eV wider."]}, "run_times": {"this_property": ["HSE06 single point with band energies (9 atoms, 80 k-points, bands at 7 k-points, spin-polarised): 23 s on 16 vCPUs (AMD EPYC)."]}}